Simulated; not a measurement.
{"formula": "CdZn3Se4", "space_group": "P-4m2", "property": "piezoelectric response", "method": {"name": "r²SCAN+rVV10, from the Berry phases and stresses of strained cells, the Born charges and the vibrations at Γ, at 0 K, with the response to a field in r²SCAN", "program": "dft", "known_error": "In our tests of r²SCAN on three crystals like wurtzite, d₃₃ was 2 to 20% from the measured one, and a soft crystal's coefficients, or those whose electrons' and atoms' parts largely cancel, can be much further off."}, "notes": ["The coefficients are the independent ones of one domain, in Voigt's notation, with x along a and y in the plane of a and b. e is for a held strain, and d for a free crystal.", "The remaining notes are on the crystal's structure and ground state.", "The gap in r²SCAN+rVV10 is typically 20 to 30% too narrow, by our tests."], "caution": "Some of these results are doubtful; see the notes after them.", "structure": {"cell": {"a": 4.051, "c": 11.604}, "sites": [["Cd", "1a", 0, 0, 0], ["Zn", "1d", 0, 0, 0.5], ["Zn", "2f", 0.5, 0.5, 0.2616], ["Se", "2g", 0, 0.5, 0.1432], ["Se", "2g", 0, 0.5, 0.6192]], "relaxed_in": "r²SCAN+rVV10", "starting_structure": "a calculated one from the Alexandria database"}, "values": {"largest_longitudinal_e_C_per_m2": 0.13, "largest_longitudinal_d_pC_per_N": 2.0, "largest_shear_d_pC_per_N": 4.1, "size_of_hydrostatic_d_pC_per_N": 0.0, "largest_longitudinal_g_mV_m_per_N": 23.8, "largest_thickness_coupling_k2_percent": 0.2, "largest_shear_thickness_coupling_k2_percent": 0.6, "largest_clamped_film_e31f_C_per_m2": 0.14, "largest_harvesting_figure_GPa": 0.2, "e_C_per_m2": {"e15": -0.13, "e31": -0.08}, "d_pC_per_N": {"d15": -4.1, "d31": -1.2}, "elastic_constants_GPa": {"C11": 104, "C12": 33.0, "C13": 54.5, "C33": 86.7, "C44": 32.5, "C66": 14.8}}, "ground_state": {"method": "r²SCAN+rVV10", "program": "dft", "energy_above_hull_meV_per_atom": 10, "magnetic_order": "none"}, "notes_on_the_results": {"notes": ["The longitudinal e is largest in size along (x, y, z) = (0.82, 0.00, 0.58), at −0.13 C/m². Of that, +0.79 comes from the electrons with the atoms held, and −0.92 from the atoms' shifts.", "A plate's most nearly longitudinal thickness vibration has a coupling k² of up to 0.2%, with the plate's normal along (x, y, z) = (0.82, 0.00, 0.58). Along it, the static permittivity with the cell held is 9.6, and the stiffness against stretching is 109 GPa. A shear thickness vibration's k² is up to 0.6%, with the normal along a. Its motion is along (x, y, z) = (0.00, 0.00, 1.00), with an e of 0.13 C/m² in size and a stiffness at zero field of 32.5 GPa. The static permittivity along that normal is 9.6.", "In a film that its substrate holds in the plane, the transverse coefficient e₃₁,f, which is the charge on its faces for a stretch in the plane, is up to 0.14 C/m² in size, with the film's normal along (x, y, z) = (0.81, 0.00, 0.59). With that normal, e₃₁,f is +0.14 C/m² for a stretch along (x, y, z) = (−0.59, 0.00, 0.81), against +0.10 for one across that. Of the +0.14, −0.71 comes from the electrons with the atoms held, and +0.85 from the atoms' shifts. The harvesting figure e₃₁,f²/ε is up to 0.2 GPa, with the normal along (x, y, z) = (0.81, 0.00, 0.59), where the film's relative permittivity is 9.6.", "In size, the largest longitudinal d is 2.0 pC/N, along (x, y, z) = (0.82, 0.00, 0.58). The largest voltage coefficient g of a plate with electrodes on its faces, which is d over the free crystal's permittivity, both along its normal, is 23.8 mV m/N, along (x, y, z) = (0.81, 0.00, 0.58). The largest shear coefficient of any cut is 4.1 pC/N in size, with the field along a, and the shear in a plane that contains the field. The crystal isn't polar, so an equal pressure on all sides gives no polarisation.", "The electrons' and the atoms' parts largely cancel, so e and the figures that follow from it are rough."]}, "run_times": {"this_property": ["r²SCAN+rVV10 finite-difference Γ-point phonons with their ground state (8 atoms, 100 k-points): 45 s on 16 vCPUs (AMD EPYC).", "r²SCAN DFPT permittivity and Born charges with their ground state (8 atoms, 100 k-points, 324-point k-mesh for the density and further k-points of its own for the field's response): 48 s on 16 vCPUs (AMD EPYC).", "r²SCAN+rVV10 single point with Berry-phase polarisation, 5 runs (8 atoms, 192 k-points): 59 s to 1.8 min each on 4 vCPUs (AMD EPYC), summing to 6.8 min.", "Together these used 52 vCPU-minutes."]}}